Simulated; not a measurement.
{"material": "amorphous La₀.₆Al₀.₄O₁.₀₉N₀.₂₇ on GaN", "family": "amorphous insulators on GaN and silicon carbide", "design": {"channel": "GaN", "host": "La", "guest": "Al", "share": 0.4, "nitrogen": 0.2}, "what": "one periodic stack of amorphous La₀.₆Al₀.₄O₁.₀₉N₀.₂₇ and GaN(0001), with two interfaces", "formula": "Al18Ga120La28H18N134O57", "method": "Quenched from the melt with the learned potential PET-MAD, and partly relaxed in r²SCAN with the channel's inner planes held. The barriers use this stack's line-up, HSE06 edges for the channel, and dielectric-dependent PBE0 edges for the vibrating glass. The channel is two mirrored halves, whose backs are capped with hydrogen and face each other across a gap.", "check_against_measurements": {"summary": "Barriers for holes were compared with 18 photoemission values from three groups, mostly of simple oxides on GaN. A change of insulator within one group's values was 0.63 eV off, against 1.03 eV for predicting no change, but among the metal oxides alone it was hardly better than predicting no change. Barriers for electrons failed the same check (1.6 eV off, no better than no change), and oxynitrides, the interface's own dipole and the other properties are unchecked.", "properties": {"barrier for holes": {"bar": "missed, with an error in a change of 0.63 eV, where 0.5 was allowed and predicting no change gives 1.03", "least_change_taken_as_resolved": "0.65 eV"}}, "failed": {"barrier for electrons": "an error in a change of 1.63 eV, against a bar of 0.50 and 1.60 for predicting no change"}}, "known_limit": "Against 12 measured cases on GaN and SiC, ten of this method's conduction edges were within about 0.8 eV, as often high as low. MgO's was about 3 eV too low, and that of an oxide of Al and Ti 1.5 eV too high. So a change in the barrier for electrons between insulators was no better than predicting none.", "caveats": ["By our own rule, a cell is partly crystallised if its cations' strongest Bragg peak is over half a perfect crystal's. Glassy ones have 0.15 to 0.4 of it, and some lie between.", "The hybrid's gaps of these glasses can miss those of real films by about 2 eV either way. Silica's is 9.9 eV against a measured 8.9 (Afanas'ev and Stesmans, 2000), and MgO's barriers on GaN are 2.3 eV for holes and 0.1 for electrons, against a measured 1.2 and 2.8 (Supardan and colleagues, 2019)."], "against_photoemission": "This very pair wasn't compared. In the check's La₂O₃ on GaN, the barrier for holes is 0.97 eV below one group's measured value. Nitrogen moves the valence edge, and this design may miss by another amount.", "quench_ps": 13.8, "partly_crystallised": false, "strongest_bragg_peak_of_the_cations": 0.174, "barriers_ev": {"electrons": 1.875, "holes": -0.598}, "r2scan_gap_at_one_k_point_ev": 0.813, "largest_force_left_ev_angstrom": 0.246, "structure_from_learned_potential": {"lattice_angstrom": [[9.567, 5.524, 0.0], [-9.567, 5.524, 0.0], [0.0, 0.0, 47.397]], "sites_fractional": [["Ga", 0.0033, 0.5024, 0.591], ["Ga", 0.1669, 0.829, 0.5921], ["Ga", 0.0058, 0.0011, 0.5908], ["Ga", 0.1665, 0.3334, 0.5936], ["Ga", 0.3389, 0.67, 0.593], ["Ga", 0.3361, 0.173, 0.5949], ["Ga", 0.5005, 0.5052, 0.5933], ["Ga", 0.6763, 0.8435, 0.5919], ["Ga", 0.4991, 0.0024, 0.583], ["Ga", 0.6614, 0.3397, 0.5936], ["Ga", 0.8363, 0.6673, 0.582], ["Ga", 0.8291, 0.1723, 0.5922], ["N", 0.17, 0.6677, 0.5774], ["N", 0.3302, 0.0018, 0.5792], ["N", 0.1716, 0.169, 0.5788], ["N", 0.3336, 0.5013, 0.5786], ["N", 0.5074, 0.8382, 0.5776], ["N", 0.4978, 0.3374, 0.5788], ["N", 0.6701, 0.6725, 0.5781], ["N", 0.8404, 0.0093, 0.5783], ["N", 0.6636, 0.1743, 0.5779], ["N", 0.832, 0.4972, 0.5779], ["N", 0.0047, 0.8335, 0.5768], ["N", 0.9994, 0.334, 0.5787], ["Ga", 0.1674, 0.6666, 0.537], ["Ga", 0.3304, 0.0008, 0.5366], ["Ga", 0.1683, 0.1683, 0.5377], ["Ga", 0.3326, 0.4994, 0.5378], ["Ga", 0.5002, 0.8312, 0.5361], ["Ga", 0.4991, 0.3336, 0.5378], ["Ga", 0.6641, 0.6667, 0.5362], ["Ga", 0.8345, 0.0016, 0.5372], ["Ga", 0.6689, 0.1699, 0.5362], ["Ga", 0.8333, 0.4969, 0.536], ["Ga", 0.0028, 0.8357, 0.5355], ["Ga", 0.001, 0.3332, 0.5375], ["N", 0.0, 0.5, 0.5237], ["N", 0.1667, 0.8333, 0.5237], ["N", 0.0, 0.0, 0.5237], ["N", 0.1667, 0.3333, 0.5237], ["N", 0.3333, 0.6667, 0.5237], ["N", 0.3333, 0.1667, 0.5237], ["N", 0.5, 0.5, 0.5237], ["N", 0.6667, 0.8333, 0.5237], ["N", 0.5, 0.0, 0.5237], ["N", 0.6667, 0.3333, 0.5237], ["N", 0.8333, 0.6667, 0.5237], ["N", 0.8333, 0.1667, 0.5237], ["Ga", 0.0, 0.5, 0.4824], ["Ga", 0.1667, 0.8333, 0.4824], ["Ga", 0.0, 0.0, 0.4824], ["Ga", 0.1667, 0.3333, 0.4824], ["Ga", 0.3333, 0.6667, 0.4824], ["Ga", 0.3333, 0.1667, 0.4824], ["Ga", 0.5, 0.5, 0.4824], ["Ga", 0.6667, 0.8333, 0.4824], ["Ga", 0.5, 0.0, 0.4824], ["Ga", 0.6667, 0.3333, 0.4824], ["Ga", 0.8333, 0.6667, 0.4824], ["Ga", 0.8333, 0.1667, 0.4824], ["N", 0.1667, 0.6667, 0.4689], ["N", 0.3333, 1.0, 0.4689], ["N", 0.1667, 0.1667, 0.4689], ["N", 0.3333, 0.5, 0.4689], ["N", 0.5, 0.8333, 0.4689], ["N", 0.5, 0.3333, 0.4689], ["N", 0.6667, 0.6667, 0.4689], ["N", 0.8333, 1.0, 0.4689], ["N", 0.6667, 0.1667, 0.4689], ["N", 0.8333, 0.5, 0.4689], ["N", 0.0, 0.8333, 0.4689], ["N", 1.0, 0.3333, 0.4689], ["Ga", 0.1667, 0.6667, 0.4276], ["Ga", 0.3333, 1.0, 0.4276], ["Ga", 0.1667, 0.1667, 0.4276], ["Ga", 0.3333, 0.5, 0.4276], ["Ga", 0.5, 0.8333, 0.4276], ["Ga", 0.5, 0.3333, 0.4276], ["Ga", 0.6667, 0.6667, 0.4276], ["Ga", 0.8333, 1.0, 0.4276], ["Ga", 0.6667, 0.1667, 0.4276], ["Ga", 0.8333, 0.5, 0.4276], ["Ga", 0.0, 0.8333, 0.4276], ["Ga", 1.0, 0.3333, 0.4276], ["N", 0.0, 0.5, 0.4141], ["N", 0.1667, 0.8333, 0.4141], ["N", 0.0, 0.0, 0.4141], ["N", 0.1667, 0.3333, 0.4141], ["N", 0.3333, 0.6667, 0.4141], ["N", 0.3333, 0.1667, 0.4141], ["N", 0.5, 0.5, 0.4141], ["N", 0.6667, 0.8333, 0.4141], ["N", 0.5, 0.0, 0.4141], ["N", 0.6667, 0.3333, 0.4141], ["N", 0.8333, 0.6667, 0.4141], ["N", 0.8333, 0.1667, 0.4141], ["Ga", 0.0, 0.5, 0.3728], ["Ga", 0.1667, 0.8333, 0.3728], ["Ga", 0.0, 0.0, 0.3728], ["Ga", 0.1667, 0.3333, 0.3728], ["Ga", 0.3333, 0.6667, 0.3728], ["Ga", 0.3333, 0.1667, 0.3728], ["Ga", 0.5, 0.5, 0.3728], ["Ga", 0.6667, 0.8333, 0.3728], ["Ga", 0.5, 0.0, 0.3728], ["Ga", 0.6667, 0.3333, 0.3728], ["Ga", 0.8333, 0.6667, 0.3728], ["Ga", 0.8333, 0.1667, 0.3728], ["N", 0.1667, 0.6667, 0.3593], ["N", 0.3333, 1.0, 0.3593], ["N", 0.1667, 0.1667, 0.3593], ["N", 0.3333, 0.5, 0.3593], ["N", 0.5, 0.8333, 0.3593], ["N", 0.5, 0.3333, 0.3593], ["N", 0.6667, 0.6667, 0.3593], ["N", 0.8333, 1.0, 0.3593], ["N", 0.6667, 0.1667, 0.3593], ["N", 0.8333, 0.5, 0.3593], ["N", 0.0, 0.8333, 0.3593], ["N", 1.0, 0.3333, 0.3593], ["H", 0.3333, 1.0, 0.3378], ["H", 0.1667, 0.1667, 0.3378], ["H", 0.3333, 0.5, 0.3378], ["H", 0.5, 0.8333, 0.3378], ["H", 0.6667, 0.6667, 0.3378], ["H", 0.6667, 0.1667, 0.3378], ["H", 0.8333, 0.5, 0.3378], ["H", 0.0, 0.8333, 0.3378], ["H", 1.0, 0.3333, 0.3378], ["Ga", 0.0013, 0.4971, 0.9956], ["Ga", 0.1709, 0.8319, 0.0004], ["Ga", 0.9982, 0.9962, 0.0011], ["Ga", 0.1615, 0.3264, 0.0009], ["Ga", 0.3352, 0.6673, 0.0061], ["Ga", 0.3325, 0.163, 0.0016], ["Ga", 0.4985, 0.4952, 0.0005], ["Ga", 0.6626, 0.8279, 0.0009], ["Ga", 0.5023, 0.0014, 0.9978], ["Ga", 0.6624, 0.3253, 0.9997], ["Ga", 0.824, 0.655, 0.9976], ["Ga", 0.8319, 0.1648, 0.0015], ["N", 0.1618, 0.6612, 0.014], ["N", 0.3353, 0.9981, 0.014], ["N", 0.1631, 0.1621, 0.0144], ["N", 0.3304, 0.4931, 0.0135], ["N", 0.5043, 0.838, 0.0151], ["N", 0.4975, 0.3304, 0.0143], ["N", 0.6646, 0.6621, 0.0135], ["N", 0.8324, 0.9973, 0.0137], ["N", 0.6661, 0.1623, 0.0141], ["N", 0.834, 0.4955, 0.0119], ["N", 0.9959, 0.8256, 0.0107], ["N", 0.9983, 0.3323, 0.0127], ["Ga", 0.1641, 0.6652, 0.0551], ["Ga", 0.3344, 0.9997, 0.0549], ["Ga", 0.1665, 0.1662, 0.0554], ["Ga", 0.3334, 0.4981, 0.0554], ["Ga", 0.5021, 0.8361, 0.0557], ["Ga", 0.5002, 0.3331, 0.0551], ["Ga", 0.6669, 0.6661, 0.0548], ["Ga", 0.8332, 0.9999, 0.055], ["Ga", 0.6658, 0.1658, 0.0549], ["Ga", 0.834, 0.4994, 0.0537], ["Ga", 0.9991, 0.8316, 0.054], ["Ga", 0.9998, 0.3344, 0.0545], ["N", 0.0, 0.5, 0.0683], ["N", 0.1667, 0.8333, 0.0683], ["N", 0.0, 0.0, 0.0683], ["N", 0.1667, 0.3333, 0.0683], ["N", 0.3333, 0.6667, 0.0683], ["N", 0.3333, 0.1667, 0.0683], ["N", 0.5, 0.5, 0.0683], ["N", 0.6667, 0.8333, 0.0683], ["N", 0.5, 0.0, 0.0683], ["N", 0.6667, 0.3333, 0.0683], ["N", 0.8333, 0.6667, 0.0683], ["N", 0.8333, 0.1667, 0.0683], ["Ga", 0.0, 0.5, 0.1096], ["Ga", 0.1667, 0.8333, 0.1096], ["Ga", 0.0, 0.0, 0.1096], ["Ga", 0.1667, 0.3333, 0.1096], ["Ga", 0.3333, 0.6667, 0.1096], ["Ga", 0.3333, 0.1667, 0.1096], ["Ga", 0.5, 0.5, 0.1096], ["Ga", 0.6667, 0.8333, 0.1096], ["Ga", 0.5, 0.0, 0.1096], ["Ga", 0.6667, 0.3333, 0.1096], ["Ga", 0.8333, 0.6667, 0.1096], ["Ga", 0.8333, 0.1667, 0.1096], ["N", 0.1667, 0.6667, 0.1231], ["N", 0.3333, 1.0, 0.1231], ["N", 0.1667, 0.1667, 0.1231], ["N", 0.3333, 0.5, 0.1231], ["N", 0.5, 0.8333, 0.1231], ["N", 0.5, 0.3333, 0.1231], ["N", 0.6667, 0.6667, 0.1231], ["N", 0.8333, 1.0, 0.1231], ["N", 0.6667, 0.1667, 0.1231], ["N", 0.8333, 0.5, 0.1231], ["N", 0.0, 0.8333, 0.1231], ["N", 1.0, 0.3333, 0.1231], ["Ga", 0.1667, 0.6667, 0.1644], ["Ga", 0.3333, 1.0, 0.1644], ["Ga", 0.1667, 0.1667, 0.1644], ["Ga", 0.3333, 0.5, 0.1644], ["Ga", 0.5, 0.8333, 0.1644], ["Ga", 0.5, 0.3333, 0.1644], ["Ga", 0.6667, 0.6667, 0.1644], ["Ga", 0.8333, 1.0, 0.1644], ["Ga", 0.6667, 0.1667, 0.1644], ["Ga", 0.8333, 0.5, 0.1644], ["Ga", 0.0, 0.8333, 0.1644], ["Ga", 1.0, 0.3333, 0.1644], ["N", 0.0, 0.5, 0.1779], ["N", 0.1667, 0.8333, 0.1779], ["N", 0.0, 0.0, 0.1779], ["N", 0.1667, 0.3333, 0.1779], ["N", 0.3333, 0.6667, 0.1779], ["N", 0.3333, 0.1667, 0.1779], ["N", 0.5, 0.5, 0.1779], ["N", 0.6667, 0.8333, 0.1779], ["N", 0.5, 0.0, 0.1779], ["N", 0.6667, 0.3333, 0.1779], ["N", 0.8333, 0.6667, 0.1779], ["N", 0.8333, 0.1667, 0.1779], ["Ga", 0.0, 0.5, 0.2192], ["Ga", 0.1667, 0.8333, 0.2192], ["Ga", 0.0, 0.0, 0.2192], ["Ga", 0.1667, 0.3333, 0.2192], ["Ga", 0.3333, 0.6667, 0.2192], ["Ga", 0.3333, 0.1667, 0.2192], ["Ga", 0.5, 0.5, 0.2192], ["Ga", 0.6667, 0.8333, 0.2192], ["Ga", 0.5, 0.0, 0.2192], ["Ga", 0.6667, 0.3333, 0.2192], ["Ga", 0.8333, 0.6667, 0.2192], ["Ga", 0.8333, 0.1667, 0.2192], ["N", 0.1667, 0.6667, 0.2327], ["N", 0.3333, 1.0, 0.2327], ["N", 0.1667, 0.1667, 0.2327], ["N", 0.3333, 0.5, 0.2327], ["N", 0.5, 0.8333, 0.2327], ["N", 0.5, 0.3333, 0.2327], ["N", 0.6667, 0.6667, 0.2327], ["N", 0.8333, 1.0, 0.2327], ["N", 0.6667, 0.1667, 0.2327], ["N", 0.8333, 0.5, 0.2327], ["N", 0.0, 0.8333, 0.2327], ["N", 1.0, 0.3333, 0.2327], ["H", 0.3333, 1.0, 0.2542], ["H", 0.1667, 0.1667, 0.2542], ["H", 0.3333, 0.5, 0.2542], ["H", 0.5, 0.8333, 0.2542], ["H", 0.6667, 0.6667, 0.2542], ["H", 0.6667, 0.1667, 0.2542], ["H", 0.8333, 0.5, 0.2542], ["H", 0.0, 0.8333, 0.2542], ["H", 1.0, 0.3333, 0.2542], ["O", 0.9617, 0.5299, 0.8906], ["La", 0.9707, 0.3293, 0.9152], ["La", 0.0092, 0.6865, 0.931], ["O", 0.5644, 0.1859, 0.6748], ["La", 0.6896, 0.0338, 0.8778], ["O", 0.8159, 0.1474, 0.9601], ["O", 0.1553, 0.3113, 0.9606], ["Al", 0.3068, 0.5847, 0.8703], ["O", 0.3852, 0.8706, 0.689], ["O", 0.0054, 0.523, 0.6294], ["O", 0.0183, 0.497, 0.9562], ["O", 0.4612, 0.9339, 0.7622], ["Al", 0.0541, 0.6139, 0.8579], ["N", 0.6356, 0.2986, 0.9609], ["La", 0.005, 0.9738, 0.8842], ["N", 0.275, 0.6698, 0.7372], ["O", 0.7027, 0.2013, 0.7371], ["Al", 0.2896, 0.8252, 0.8913], ["La", 0.5868, 0.6344, 0.8369], ["O", 0.1574, 0.3158, 0.6319], ["O", 0.2492, 0.0666, 0.7097], ["O", 0.9791, 0.4545, 0.8367], ["Al", 0.5878, 0.5334, 0.6997], ["La", 0.6733, 0.7062, 0.9191], ["O", 0.7945, 0.8982, 0.8497], ["N", 0.9204, 0.9039, 0.685], ["La", 0.3289, 0.4999, 0.6595], ["Al", 0.288, 0.7879, 0.766], ["O", 0.6557, 0.3731, 0.6316], ["O", 0.9623, 0.4506, 0.7439], ["N", 0.2451, 0.7051, 0.8622], ["Al", 0.3564, 0.8248, 0.9519], ["La", 0.9742, 0.5637, 0.7969], ["O", 0.441, 0.9806, 0.8814], ["O", 0.178, 0.8878, 0.9026], ["O", 0.5569, 0.5217, 0.7359], ["La", 0.2956, 0.2671, 0.7328], ["O", 0.7249, 0.0088, 0.687], ["O", 0.4507, 0.5494, 0.7907], ["O", 0.1734, 0.5892, 0.6763], ["O", 0.4513, 0.375, 0.6821], ["Al", 0.8262, 0.9961, 0.9499], ["N", 0.0208, 0.7272, 0.8336], ["O", 0.8663, 0.7428, 0.9012], ["O", 0.2992, 0.7068, 0.7978], ["N", 0.6089, 0.7016, 0.6867], ["O", 0.3594, 0.1712, 0.6337], ["Al", 0.8928, 0.9858, 0.7676], ["Al", 0.7778, 0.9228, 0.8137], ["O", 0.0153, 0.972, 0.6282], ["Al", 0.2336, 0.7187, 0.7026], ["O", 0.3694, 0.6912, 0.9684], ["N", 0.863, 0.0972, 0.7928], ["Al", 0.1417, 0.4911, 0.7472], ["La", 0.7588, 0.7065, 0.6512], ["La", 0.0285, 0.2701, 0.8302], ["O", 0.9319, 0.1969, 0.8737], ["O", 0.7396, 0.5218, 0.6903], ["La", 0.8306, 0.3756, 0.6636], ["La", 0.9118, 0.2089, 0.7266], ["O", 0.5074, 0.4942, 0.9604], ["Al", 0.1714, 0.6581, 0.6429], ["Al", 0.7528, 0.8751, 0.7006], ["N", 0.2002, 0.1643, 0.9105], ["La", 0.7207, 0.4171, 0.7418], ["N", 0.8483, 0.8338, 0.7898], ["Al", 0.1577, 0.1603, 0.9477], ["Al", 0.6684, 0.1661, 0.9462], ["O", 0.2937, 0.1467, 0.9636], ["La", 0.5486, 0.9262, 0.6551], ["La", 0.1684, 0.9688, 0.6635], ["O", 0.7901, 0.6157, 0.9576], ["O", 0.49, 0.6541, 0.8808], ["La", 0.7186, 0.3859, 0.8753], ["O", 0.7716, 0.9158, 0.7377], ["N", 0.2922, 0.4758, 0.839], ["O", 0.1604, 0.3673, 0.7267], ["O", 0.1105, 0.7769, 0.6975], ["N", 0.5023, 0.001, 0.9562], ["O", 0.3111, 0.7365, 0.9196], ["La", 0.0277, 0.8648, 0.729], ["O", 0.1621, 0.8078, 0.631], ["O", 0.1355, 0.8043, 0.7692], ["La", 0.3215, 0.5183, 0.939], ["O", 0.8097, 0.965, 0.9135], ["O", 0.1437, 0.1325, 0.8439], ["O", 0.7223, 0.3834, 0.7894], ["O", 0.7918, 0.1736, 0.6299], ["O", 0.9925, 0.0209, 0.9607], ["O", 0.203, 0.8304, 0.9619], ["La", 0.4819, 0.2912, 0.8038], ["La", 0.9356, 0.1069, 0.6536], ["N", 0.5484, 0.4108, 0.8459], ["O", 0.7036, 0.8664, 0.6301], ["La", 0.4044, 0.9019, 0.8309], ["O", 0.2138, 0.4506, 0.8958], ["O", 0.6009, 0.4424, 0.911], ["N", 0.3452, 0.6921, 0.6314], ["O", 0.1405, 0.4412, 0.7838], ["O", 0.6936, 0.8368, 0.9623], ["O", 0.0597, 0.0757, 0.7511], ["La", 0.3828, 0.1028, 0.9233], ["Al", 0.2941, 0.5437, 0.804], ["O", 0.594, 0.853, 0.8082], ["La", 0.3202, 0.3171, 0.8715], ["La", 0.5399, 0.7198, 0.7576], ["La", 0.0892, 0.9282, 0.8105], ["O", 0.4777, 0.2447, 0.7521], ["O", 0.3498, 0.0551, 0.81], ["La", 0.4715, 0.0641, 0.7198], ["La", 0.6642, 0.1179, 0.7884], ["Al", 0.6346, 0.4476, 0.9478], ["N", 0.7186, 0.2182, 0.9084], ["Al", 0.5048, 0.2851, 0.6558], ["O", 0.9489, 0.2812, 0.6829], ["O", 0.6404, 0.1295, 0.8361], ["O", 0.523, 0.5383, 0.6308]]}, "structure_after_r2scan": {"lattice_angstrom": [[9.567, 5.524, 0.0], [-9.567, 5.524, 0.0], [0.0, 0.0, 47.397]], "sites_fractional": [["Ga", 0.0037, 0.5016, 0.5912], ["Ga", 0.1677, 0.8277, 0.5926], ["Ga", 0.0083, 0.0001, 0.5912], ["Ga", 0.1671, 0.3321, 0.5939], ["Ga", 0.3391, 0.6677, 0.5938], ["Ga", 0.337, 0.1712, 0.595], ["Ga", 0.5004, 0.5035, 0.5939], ["Ga", 0.6775, 0.8422, 0.5927], ["Ga", 0.5001, 0.0025, 0.583], ["Ga", 0.6625, 0.3388, 0.5939], ["Ga", 0.8364, 0.6666, 0.5828], ["Ga", 0.829, 0.1715, 0.5923], ["N", 0.1707, 0.6669, 0.5775], ["N", 0.3304, 0.0003, 0.579], ["N", 0.173, 0.1685, 0.5787], ["N", 0.334, 0.4997, 0.5787], ["N", 0.5083, 0.838, 0.5781], ["N", 0.4989, 0.3365, 0.5789], ["N", 0.67, 0.6714, 0.5782], ["N", 0.8418, 0.0084, 0.5786], ["N", 0.6644, 0.1741, 0.5776], ["N", 0.8327, 0.4969, 0.5779], ["N", 0.0054, 0.8319, 0.577], ["N", 0.9999, 0.3333, 0.5788], ["Ga", 0.1676, 0.6666, 0.5373], ["Ga", 0.3302, 0.0006, 0.5369], ["Ga", 0.1686, 0.1685, 0.5379], ["Ga", 0.3326, 0.4991, 0.5381], ["Ga", 0.5003, 0.831, 0.5366], ["Ga", 0.4991, 0.3336, 0.5381], ["Ga", 0.6641, 0.6666, 0.5366], ["Ga", 0.8348, 0.0016, 0.5377], ["Ga", 0.6689, 0.17, 0.5363], ["Ga", 0.8333, 0.497, 0.5364], ["Ga", 0.0027, 0.8354, 0.5359], ["Ga", 0.0012, 0.3333, 0.5378], ["N", 0.0, 0.5, 0.5237], ["N", 0.1667, 0.8333, 0.5237], ["N", 0.0, 0.0, 0.5237], ["N", 0.1667, 0.3333, 0.5237], ["N", 0.3333, 0.6667, 0.5237], ["N", 0.3333, 0.1667, 0.5237], ["N", 0.5, 0.5, 0.5237], ["N", 0.6667, 0.8333, 0.5237], ["N", 0.5, 0.0, 0.5237], ["N", 0.6667, 0.3333, 0.5237], ["N", 0.8333, 0.6667, 0.5237], ["N", 0.8333, 0.1667, 0.5237], ["Ga", 0.0, 0.5, 0.4824], ["Ga", 0.1667, 0.8333, 0.4824], ["Ga", 0.0, 0.0, 0.4824], ["Ga", 0.1667, 0.3333, 0.4824], ["Ga", 0.3333, 0.6667, 0.4824], ["Ga", 0.3333, 0.1667, 0.4824], ["Ga", 0.5, 0.5, 0.4824], ["Ga", 0.6667, 0.8333, 0.4824], ["Ga", 0.5, 0.0, 0.4824], ["Ga", 0.6667, 0.3333, 0.4824], ["Ga", 0.8333, 0.6667, 0.4824], ["Ga", 0.8333, 0.1667, 0.4824], ["N", 0.1667, 0.6667, 0.4689], ["N", 0.3333, 1.0, 0.4689], ["N", 0.1667, 0.1667, 0.4689], ["N", 0.3333, 0.5, 0.4689], ["N", 0.5, 0.8333, 0.4689], ["N", 0.5, 0.3333, 0.4689], ["N", 0.6667, 0.6667, 0.4689], ["N", 0.8333, 1.0, 0.4689], ["N", 0.6667, 0.1667, 0.4689], ["N", 0.8333, 0.5, 0.4689], ["N", 0.0, 0.8333, 0.4689], ["N", 1.0, 0.3333, 0.4689], ["Ga", 0.1667, 0.6667, 0.4276], ["Ga", 0.3333, 1.0, 0.4276], ["Ga", 0.1667, 0.1667, 0.4276], ["Ga", 0.3333, 0.5, 0.4276], ["Ga", 0.5, 0.8333, 0.4276], ["Ga", 0.5, 0.3333, 0.4276], ["Ga", 0.6667, 0.6667, 0.4276], ["Ga", 0.8333, 1.0, 0.4276], ["Ga", 0.6667, 0.1667, 0.4276], ["Ga", 0.8333, 0.5, 0.4276], ["Ga", 0.0, 0.8333, 0.4276], ["Ga", 1.0, 0.3333, 0.4276], ["N", 0.0, 0.5, 0.4141], ["N", 0.1667, 0.8333, 0.4141], ["N", 0.0, 0.0, 0.4141], ["N", 0.1667, 0.3333, 0.4141], ["N", 0.3333, 0.6667, 0.4141], ["N", 0.3333, 0.1667, 0.4141], ["N", 0.5, 0.5, 0.4141], ["N", 0.6667, 0.8333, 0.4141], ["N", 0.5, 0.0, 0.4141], ["N", 0.6667, 0.3333, 0.4141], ["N", 0.8333, 0.6667, 0.4141], ["N", 0.8333, 0.1667, 0.4141], ["Ga", 0.0, 0.5, 0.3728], ["Ga", 0.1667, 0.8333, 0.3728], ["Ga", 0.0, 0.0, 0.3728], ["Ga", 0.1667, 0.3333, 0.3728], ["Ga", 0.3333, 0.6667, 0.3728], ["Ga", 0.3333, 0.1667, 0.3728], ["Ga", 0.5, 0.5, 0.3728], ["Ga", 0.6667, 0.8333, 0.3728], ["Ga", 0.5, 0.0, 0.3728], ["Ga", 0.6667, 0.3333, 0.3728], ["Ga", 0.8333, 0.6667, 0.3728], ["Ga", 0.8333, 0.1667, 0.3728], ["N", 0.1667, 0.6667, 0.3593], ["N", 0.3333, 1.0, 0.3593], ["N", 0.1667, 0.1667, 0.3593], ["N", 0.3333, 0.5, 0.3593], ["N", 0.5, 0.8333, 0.3593], ["N", 0.5, 0.3333, 0.3593], ["N", 0.6667, 0.6667, 0.3593], ["N", 0.8333, 1.0, 0.3593], ["N", 0.6667, 0.1667, 0.3593], ["N", 0.8333, 0.5, 0.3593], ["N", 0.0, 0.8333, 0.3593], ["N", 1.0, 0.3333, 0.3593], ["H", 0.3333, 1.0, 0.3378], ["H", 0.1667, 0.1667, 0.3378], ["H", 0.3333, 0.5, 0.3378], ["H", 0.5, 0.8333, 0.3378], ["H", 0.6667, 0.6667, 0.3378], ["H", 0.6667, 0.1667, 0.3378], ["H", 0.8333, 0.5, 0.3378], ["H", 0.0, 0.8333, 0.3378], ["H", 1.0, 0.3333, 0.3378], ["Ga", 0.0002, 0.498, 0.9959], ["Ga", 0.1702, 0.8325, 0.0009], ["Ga", 0.9981, 0.9989, 0.0008], ["Ga", 0.1623, 0.3293, 0.0007], ["Ga", 0.3343, 0.6669, 0.0056], ["Ga", 0.3318, 0.1642, 0.0015], ["Ga", 0.4978, 0.4969, 0.0001], ["Ga", 0.6625, 0.829, 0.0005], ["Ga", 0.5011, 0.0025, 0.9981], ["Ga", 0.6622, 0.327, 1.0], ["Ga", 0.8239, 0.6568, 0.9981], ["Ga", 0.831, 0.166, 0.0013], ["N", 0.1618, 0.6616, 0.0143], ["N", 0.3344, 0.9995, 0.0143], ["N", 0.1628, 0.164, 0.0145], ["N", 0.3308, 0.4944, 0.014], ["N", 0.5036, 0.8381, 0.015], ["N", 0.4968, 0.3318, 0.0143], ["N", 0.6641, 0.6635, 0.0136], ["N", 0.832, 0.9987, 0.0137], ["N", 0.6658, 0.1635, 0.0143], ["N", 0.8339, 0.497, 0.0125], ["N", 0.9958, 0.8283, 0.0111], ["N", 0.998, 0.3329, 0.0128], ["Ga", 0.1642, 0.6652, 0.0549], ["Ga", 0.3344, 0.0001, 0.0548], ["Ga", 0.1664, 0.1665, 0.0551], ["Ga", 0.3334, 0.4982, 0.0552], ["Ga", 0.502, 0.8361, 0.0553], ["Ga", 0.4999, 0.3333, 0.0548], ["Ga", 0.6667, 0.6662, 0.0546], ["Ga", 0.833, 0.0001, 0.0548], ["Ga", 0.6658, 0.1659, 0.0548], ["Ga", 0.8341, 0.4997, 0.0536], ["Ga", 0.9989, 0.832, 0.0538], ["Ga", 0.9997, 0.3344, 0.0542], ["N", 0.0, 0.5, 0.0683], ["N", 0.1667, 0.8333, 0.0683], ["N", 0.0, 0.0, 0.0683], ["N", 0.1667, 0.3333, 0.0683], ["N", 0.3333, 0.6667, 0.0683], ["N", 0.3333, 0.1667, 0.0683], ["N", 0.5, 0.5, 0.0683], ["N", 0.6667, 0.8333, 0.0683], ["N", 0.5, 0.0, 0.0683], ["N", 0.6667, 0.3333, 0.0683], ["N", 0.8333, 0.6667, 0.0683], ["N", 0.8333, 0.1667, 0.0683], ["Ga", 0.0, 0.5, 0.1096], ["Ga", 0.1667, 0.8333, 0.1096], ["Ga", 0.0, 0.0, 0.1096], ["Ga", 0.1667, 0.3333, 0.1096], ["Ga", 0.3333, 0.6667, 0.1096], ["Ga", 0.3333, 0.1667, 0.1096], ["Ga", 0.5, 0.5, 0.1096], ["Ga", 0.6667, 0.8333, 0.1096], ["Ga", 0.5, 0.0, 0.1096], ["Ga", 0.6667, 0.3333, 0.1096], ["Ga", 0.8333, 0.6667, 0.1096], ["Ga", 0.8333, 0.1667, 0.1096], ["N", 0.1667, 0.6667, 0.1231], ["N", 0.3333, 1.0, 0.1231], ["N", 0.1667, 0.1667, 0.1231], ["N", 0.3333, 0.5, 0.1231], ["N", 0.5, 0.8333, 0.1231], ["N", 0.5, 0.3333, 0.1231], ["N", 0.6667, 0.6667, 0.1231], ["N", 0.8333, 1.0, 0.1231], ["N", 0.6667, 0.1667, 0.1231], ["N", 0.8333, 0.5, 0.1231], ["N", 0.0, 0.8333, 0.1231], ["N", 1.0, 0.3333, 0.1231], ["Ga", 0.1667, 0.6667, 0.1644], ["Ga", 0.3333, 1.0, 0.1644], ["Ga", 0.1667, 0.1667, 0.1644], ["Ga", 0.3333, 0.5, 0.1644], ["Ga", 0.5, 0.8333, 0.1644], ["Ga", 0.5, 0.3333, 0.1644], ["Ga", 0.6667, 0.6667, 0.1644], ["Ga", 0.8333, 1.0, 0.1644], ["Ga", 0.6667, 0.1667, 0.1644], ["Ga", 0.8333, 0.5, 0.1644], ["Ga", 0.0, 0.8333, 0.1644], ["Ga", 1.0, 0.3333, 0.1644], ["N", 0.0, 0.5, 0.1779], ["N", 0.1667, 0.8333, 0.1779], ["N", 0.0, 0.0, 0.1779], ["N", 0.1667, 0.3333, 0.1779], ["N", 0.3333, 0.6667, 0.1779], ["N", 0.3333, 0.1667, 0.1779], ["N", 0.5, 0.5, 0.1779], ["N", 0.6667, 0.8333, 0.1779], ["N", 0.5, 0.0, 0.1779], ["N", 0.6667, 0.3333, 0.1779], ["N", 0.8333, 0.6667, 0.1779], ["N", 0.8333, 0.1667, 0.1779], ["Ga", 0.0, 0.5, 0.2192], ["Ga", 0.1667, 0.8333, 0.2192], ["Ga", 0.0, 0.0, 0.2192], ["Ga", 0.1667, 0.3333, 0.2192], ["Ga", 0.3333, 0.6667, 0.2192], ["Ga", 0.3333, 0.1667, 0.2192], ["Ga", 0.5, 0.5, 0.2192], ["Ga", 0.6667, 0.8333, 0.2192], ["Ga", 0.5, 0.0, 0.2192], ["Ga", 0.6667, 0.3333, 0.2192], ["Ga", 0.8333, 0.6667, 0.2192], ["Ga", 0.8333, 0.1667, 0.2192], ["N", 0.1667, 0.6667, 0.2327], ["N", 0.3333, 1.0, 0.2327], ["N", 0.1667, 0.1667, 0.2327], ["N", 0.3333, 0.5, 0.2327], ["N", 0.5, 0.8333, 0.2327], ["N", 0.5, 0.3333, 0.2327], ["N", 0.6667, 0.6667, 0.2327], ["N", 0.8333, 1.0, 0.2327], ["N", 0.6667, 0.1667, 0.2327], ["N", 0.8333, 0.5, 0.2327], ["N", 0.0, 0.8333, 0.2327], ["N", 1.0, 0.3333, 0.2327], ["H", 0.3333, 1.0, 0.2542], ["H", 0.1667, 0.1667, 0.2542], ["H", 0.3333, 0.5, 0.2542], ["H", 0.5, 0.8333, 0.2542], ["H", 0.6667, 0.6667, 0.2542], ["H", 0.6667, 0.1667, 0.2542], ["H", 0.8333, 0.5, 0.2542], ["H", 0.0, 0.8333, 0.2542], ["H", 1.0, 0.3333, 0.2542], ["O", 0.9579, 0.5358, 0.8904], ["La", 0.9607, 0.3283, 0.9144], ["La", 0.0076, 0.6857, 0.9313], ["O", 0.5659, 0.1771, 0.6743], ["La", 0.6802, 0.0321, 0.8759], ["O", 0.8112, 0.148, 0.9605], ["O", 0.161, 0.3184, 0.9609], ["Al", 0.2979, 0.5833, 0.8701], ["O", 0.3739, 0.8638, 0.6869], ["O", 0.0049, 0.5219, 0.6294], ["O", 0.0136, 0.4967, 0.9569], ["O", 0.4572, 0.9303, 0.7637], ["Al", 0.0508, 0.6226, 0.8577], ["N", 0.6371, 0.3022, 0.9614], ["La", 0.0036, 0.974, 0.8843], ["N", 0.272, 0.6658, 0.7363], ["O", 0.7084, 0.1822, 0.7377], ["Al", 0.2886, 0.8268, 0.8918], ["La", 0.5776, 0.6348, 0.8359], ["O", 0.1573, 0.3133, 0.6321], ["O", 0.2478, 0.0593, 0.7117], ["O", 0.9787, 0.4664, 0.8362], ["Al", 0.5873, 0.5141, 0.6996], ["La", 0.6721, 0.7079, 0.9183], ["O", 0.7992, 0.8964, 0.8511], ["N", 0.9193, 0.9065, 0.6847], ["La", 0.3253, 0.4895, 0.6608], ["Al", 0.2864, 0.7833, 0.7652], ["O", 0.6594, 0.3707, 0.6319], ["O", 0.9665, 0.4344, 0.7403], ["N", 0.2397, 0.7064, 0.863], ["Al", 0.3539, 0.8241, 0.9522], ["La", 0.9877, 0.5791, 0.7961], ["O", 0.4374, 0.9808, 0.8809], ["O", 0.1799, 0.8912, 0.9038], ["O", 0.5496, 0.4934, 0.7356], ["La", 0.3048, 0.2557, 0.7375], ["O", 0.7089, 0.9935, 0.6862], ["O", 0.4469, 0.5608, 0.7906], ["O", 0.1671, 0.5789, 0.6763], ["O", 0.4527, 0.3648, 0.6811], ["Al", 0.8243, 0.9998, 0.9492], ["N", 0.0359, 0.7489, 0.8332], ["O", 0.8714, 0.752, 0.9033], ["O", 0.2793, 0.7016, 0.7981], ["N", 0.6131, 0.6877, 0.6898], ["O", 0.3631, 0.164, 0.6334], ["Al", 0.8639, 0.9612, 0.7696], ["Al", 0.757, 0.9215, 0.8168], ["O", 0.0228, 0.9709, 0.6281], ["Al", 0.2267, 0.7115, 0.7019], ["O", 0.3663, 0.6876, 0.968], ["N", 0.855, 0.0872, 0.7948], ["Al", 0.146, 0.4838, 0.7455], ["La", 0.7555, 0.6965, 0.6522], ["La", 0.0247, 0.2777, 0.8294], ["O", 0.9104, 0.2073, 0.8712], ["O", 0.7406, 0.5075, 0.6903], ["La", 0.8359, 0.3692, 0.6642], ["La", 0.9196, 0.1969, 0.7273], ["O", 0.5082, 0.4964, 0.9605], ["Al", 0.1719, 0.6536, 0.6432], ["Al", 0.7496, 0.8698, 0.6999], ["N", 0.2025, 0.173, 0.9106], ["La", 0.7301, 0.4012, 0.7405], ["N", 0.7638, 0.7984, 0.79], ["Al", 0.1587, 0.166, 0.9475], ["Al", 0.6624, 0.1655, 0.9463], ["O", 0.29, 0.1454, 0.9639], ["La", 0.5428, 0.9293, 0.6535], ["La", 0.172, 0.966, 0.6645], ["O", 0.792, 0.6182, 0.9589], ["O", 0.4748, 0.6391, 0.8838], ["La", 0.7144, 0.3844, 0.8744], ["O", 0.7716, 0.9143, 0.7365], ["N", 0.2873, 0.4804, 0.8385], ["O", 0.1747, 0.3592, 0.7273], ["O", 0.103, 0.7682, 0.6963], ["N", 0.4985, 0.0013, 0.9572], ["O", 0.3106, 0.7389, 0.9199], ["La", 0.026, 0.8601, 0.729], ["O", 0.1678, 0.8064, 0.6313], ["O", 0.1341, 0.8037, 0.7674], ["La", 0.3233, 0.5212, 0.9363], ["O", 0.8082, 0.975, 0.9129], ["O", 0.1286, 0.1345, 0.8445], ["O", 0.7468, 0.3958, 0.7872], ["O", 0.7856, 0.1682, 0.6296], ["O", 0.9917, 0.0289, 0.9608], ["O", 0.1996, 0.8255, 0.9629], ["La", 0.5104, 0.288, 0.8072], ["La", 0.9276, 0.0939, 0.6526], ["N", 0.5474, 0.4197, 0.8473], ["O", 0.7031, 0.8612, 0.6308], ["La", 0.3719, 0.9006, 0.8306], ["O", 0.1979, 0.4472, 0.895], ["O", 0.611, 0.4538, 0.9114], ["N", 0.3444, 0.6842, 0.6322], ["O", 0.1391, 0.4365, 0.7826], ["O", 0.6948, 0.8401, 0.9622], ["O", 0.0431, 0.0441, 0.7581], ["La", 0.3821, 0.1069, 0.9227], ["Al", 0.2882, 0.5458, 0.8032], ["O", 0.5859, 0.8966, 0.8221], ["La", 0.3158, 0.3198, 0.8701], ["La", 0.554, 0.6977, 0.7541], ["La", 0.0825, 0.9479, 0.8101], ["O", 0.4897, 0.2286, 0.7529], ["O", 0.3213, 0.0621, 0.8102], ["La", 0.477, 0.0532, 0.7201], ["La", 0.6601, 0.1136, 0.7887], ["Al", 0.6373, 0.4521, 0.948], ["N", 0.7057, 0.2128, 0.9086], ["Al", 0.5085, 0.2783, 0.6554], ["O", 0.9466, 0.2657, 0.6829], ["O", 0.6149, 0.1788, 0.8332], ["O", 0.5214, 0.5324, 0.6314]]}, "definitions": "The barrier for holes is the channel's valence edge less the insulator's, and that for electrons is the insulator's conduction edge less the channel's. By our own rule, the glass's valence edge passes over one filled level for every 20 anions, which in oxides usually puts it 0.2 to 0.7 eV under the highest, and with nitrogen can put it further. Its conduction edge passes over up to as many empty levels that are spread over fewer than ten atoms.", "run_times": ["r²SCAN and HSE06 on the channel's crystal (4 atoms): 11 s on 16 vCPUs (Intel Xeon).", "melt, quench and vibrations of the glass with PET-MAD, 6 runs (104 atoms): 927 to 2,038 s each on 4 vCPUs (AMD EPYC, Intel Xeon).", "r²SCAN relaxation of the glass in the DFT code, 6 runs (104 atoms): 175 to 790 s each on 16 vCPUs (AMD EPYC, Intel Xeon).", "levels of the glass in the DFT code, once with HSE06 and twice with dielectric-dependent PBE0, 6 runs (104 atoms): 253 to 510 s each on 16 vCPUs (AMD EPYC, Intel Xeon).", "melt and quench of the insulator on the channel with PET-MAD, 10 runs (285 atoms): 691 to 1,553 s each on 16 vCPUs (AMD EPYC, Intel Xeon).", "r²SCAN relaxation of the stack in the DFT code, 10 runs (375 atoms): 500 to 1,918 s each on 16 vCPUs (AMD EPYC, Intel Xeon)."]}